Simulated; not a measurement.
{"fragment": "CCC", "formula": "C3", "face": "TiSi(210)", "about": "Part of a network of reactions for the thermal atomic layer deposition of TiSi on itself. The slab was cut from the crystal at rev-vdW-DF2's lattice (a = 6.520, b = 3.632, c = 4.994 Å), and is 8.2 Å thick, with its lowest 56% of atoms held and Si outermost. In rev-vdW-DF2 it had the lowest surface energy of 38 endings of 9 low-index faces that aren't polar, each in its smallest cell, at chemical potentials midway between those of the film's equilibria with its two neighbouring solids. In rev-vdW-DF2's tests of this slab with Cl, CO and an adatom, a finer k-mesh than the energies' moved an energy of adsorption by up to 0.005 eV (0.3%), a wider cell (where the site was the same) by 0.006 eV (0.4%), and more held layers by 0.03 eV (1.6%), where the percentages are of those energies' mean size.", "method": "Plane-wave PAW DFT. rev-vdW-DF2 made the structures and vibrations, from starts that learned potentials proposed, and r²SCAN+rVV10, optB88-vdW and RPBE are single points on those structures. optB88-vdW is close kin to rev-vdW-DF2, so their agreement shows little, and RPBE has no dispersion, so it binds large fragments too weakly. A star marks what is adsorbed. Each fragment is alone in its cell on a clean face, where a film that grows is crowded and rough. Energies are electronic, with no zero-point energy unless they say so. The slab is Ti32Si32, with its lowest 36 atoms held, in a cell of 0.97 nm² by 22.5 Å, with a dipole correction. Its k-mesh is 2×2 shifted for structures and 3×3 shifted for energies, which are extrapolated from a Gaussian smearing of 0.2 eV. Each energy had a search for lower electronic states. rev-vdW-DF2's also tested for a magnet, and the other methods have spin only where it found one. Free molecules and solids were relaxed in rev-vdW-DF2 too, in cells and meshes of their own, and each method has one cutoff for them and the slab. Atoms count as bonded within 1.22 times the sum of their covalent radii plus 0.1 Å, and hollows of different stacking aren't told apart. Wavenumbers are with the slab held still, so by the reduced mass the stretch of a bond to one of its atoms is too low, by up to about half where that atom is much the lighter.", "search": "The learned potential PET-MAD relaxed 112 starts, which were made by docking it at random sites. It then tried 64 changes to the lowest. Another learned potential relaxed 144 more starts. DFT relaxed 4 of the proposed structures.", "known_errors": ["Against 9 binding energies of H, O and small molecules on Ru, Rh and Ir, derived from measurements, the mean absolute error was 0.33 eV (29% of the mean size) in rev-vdW-DF2, 0.49 (43%) in r²SCAN+rVV10, 0.33 (29%) in optB88-vdW and 0.29 (25%) in RPBE. In rev-vdW-DF2, all of them were too strong. RPBE's error is mostly that of NH₃ and two alkanes, which it binds too weakly or not at all. In rev-vdW-DF2, 7 differences between them of over 0.2 eV (0.61 on average) were 25% off, and 100% had the right sign. So rev-vdW-DF2 missed our pass mark (0.2 eV and 25%, with differences under 50% off and 85% right in sign). Trends between faces are barely tested. No measured case had a halogen, a precursor or a large ligand, or was on Mo or a compound.", "No measured case had B, Si, P, a bare cluster or a C–C scission, and the error in an energy of formation grows with each atom.", "A random 75 early fragments were searched again, about three times as hard and from another seed. In rev-vdW-DF2 that found a state over 0.1 eV lower (3% of a mean formation energy) in 6 of them, by at most 0.8 eV. The larger ones among them had had about 50 to 65 starts on PET-MAD, where later ones have 112."], "formation_energy_eV": {"reaction": "3 CH4(g) → CCC* + 6 H2(g)", "rev-vdW-DF2": 4.86, "r²SCAN+rVV10": 5.49, "optB88-vdW": 4.84, "RPBE": 5.83, "range": "0.99 eV, 19% of their mean size (0.65 eV without RPBE)", "signs": "agree"}, "formation_energy_per_atom_eV": {"rev-vdW-DF2": 1.62, "r²SCAN+rVV10": 1.83, "optB88-vdW": 1.61, "RPBE": 1.94}, "in_rev-vdW-DF2": {"bonded": "C to 1 Si and 2 Ti (×2); C to 1 Ti", "bonds_to_the_slab_Å": {"C1–Si(s)": [1.98], "C1–Ti(s)": [2.12, 2.29], "C2–Ti(s)": [2.16], "C3–Si(s)": [1.97], "C3–Ti(s)": [2.17, 2.23]}, "own_bonds_Å": {"C1–C2": 1.34, "C2–C3": 1.33}, "bader_charge_e": -2.32, "bader_charges_e": {"C1": -0.97, "C2": -0.37, "C3": -0.98}, "work_function_eV": {"clean": 4.59, "with_it": 4.76}, "d_band_centre_of_the_bonded_atoms_when_clean_eV": 1.03, "largest_move_of_a_slab_atom_Å": 0.21, "wavenumbers_cm-1": "249 281 363 402 421 515 578 1156 1569", "poses_and_their_eV_above_it_on_the_structures_mesh": [["C to 1 Si and 2 Ti (×2); C to 1 Ti", 0.0], ["C to 1 Si and 2 Ti (×2); C to 1 Ti", 0.12], ["C to 1 Si and 2 Ti (×2); C to 2 Ti", 0.19]], "structure_Å": "C1 0.00 0.00 0.92; C2 -0.24 -1.28 1.24; C3 -0.44 -2.56 0.92; Ti(s) -0.71 -1.25 -0.87; Ti(s) 1.30 1.15 -0.30; Si(s) -1.37 1.14 0.06; Ti(s) -1.26 -4.20 -0.25; Si(s) 1.15 -3.34 0.07"}, "run_times": ["a search for a fragment's poses with the learned potential PET-MAD (67 atoms): 419 s on 16 vCPUs (Intel Xeon).", "relaxations with a learned potential, and not DFT (67 atoms): 17 s on one shared H100.", "rev-vdW-DF2 relaxation of a slab, 5 runs (64 to 67 atoms): 33 to 52 s each on 16 vCPUs (AMD EPYC, Intel Xeon).", "rev-vdW-DF2 single point on a slab, with a search for lower electronic states, 3 runs (64 to 67 atoms): 15 to 325 s each on 16 vCPUs (AMD EPYC, Intel Xeon).", "r²SCAN+rVV10 single point on a slab, with a search for lower electronic states, 2 runs (64 to 67 atoms): 273 to 277 s each on 16 vCPUs (Intel Xeon).", "optB88-vdW single point on a slab, with a search for lower electronic states, 2 runs (64 to 67 atoms): 37 to 48 s each on 16 vCPUs (Intel Xeon).", "RPBE single point on a slab, with a search for lower electronic states, 2 runs (64 to 67 atoms): 58 to 67 s each on 16 vCPUs (Intel Xeon).", "rev-vdW-DF2 force constants of an adsorbate by finite differences in the DFT code (67 atoms): 168 s on 16 vCPUs (AMD EPYC)."]}